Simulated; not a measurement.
{"formula": "CaMg2AsP", "space_group": "P3m1", "property": "Pockels effect", "method": {"name": "r²SCAN perturbation theory for χ⁽²⁾, the Raman tensors, the Born charges and the vibrations at Γ, in a clamped cell at 0 K and at low optical frequency", "program": "The DFT code, with our own scripts for combining those by Veithen, Gonze and Ghosez's formula", "known_error": "In our tests on ten bulk crystals with gaps over 1.5 eV in r²SCAN, a main entry was typically 16% from the measured one and 0.6 to 1.3 times it, but three or four times off against films of AlN and GaN, and other entries were rougher."}, "notes": ["r is in Voigt's notation, with x along a and z along c. Symmetry gives the entries that aren't listed, and all change sign in the inverted crystal.", "Each largest value is over all polarisations of the light and directions of the field. The field's sense, which isn't given, is the one that makes r positive, and its parts' signs follow that.", "A field E changes the refractive index n by −n³rE/2.", "The remaining notes are on the crystal's structure and ground state.", "The gap in r²SCAN is typically 20 to 30% too narrow, by our tests."], "structure": {"cell": {"a": 4.288, "c": 7.034}, "sites": [["Ca", "1a", 0, 0, 0], ["Mg", "1b", "1/3", "2/3", 0.3573], ["Mg", "1c", "2/3", "1/3", 0.626], ["As", "1b", "1/3", "2/3", 0.7464], ["P", "1c", "2/3", "1/3", 0.2509]], "relaxed_in": "r²SCAN", "starting_structure": "a calculated one from the Open Quantum Materials Database"}, "values": {"largest_r_pm_per_V": 0.74, "largest_n3r_pm_per_V": 15.2, "largest_n3r_over_the_permittivity_along_the_field_pm_per_V": 0.99, "of_the_largest_r": {"light_polarised": "along c", "field": "along c", "electrons_part_pm_per_V": 0.51, "ions_part_pm_per_V": 0.22, "clamped_permittivity_along_the_field": 15.4, "vibrations_that_give_most": [{"frequency_cm-1": 180, "part_pm_per_V": 1.24, "kinetic_energy": "52% on As and 39% on Ca"}, {"frequency_cm-1": 238, "part_pm_per_V": -0.97, "kinetic_energy": "62% on P and 24% on Ca"}]}, "r_pm_per_V": {"r33": 0.74, "r51": 0.12, "r22": -0.12, "r13": 0.04}, "electrons_parts_pm_per_V": {"r33": 0.51, "r51": 0.13, "r22": -0.11, "r13": 0.13}, "ions_parts_pm_per_V": {"r33": 0.22, "r51": -0.01, "r22": -0.01, "r13": -0.09}, "refractive_indices_for_light_polarised": {"across c": 2.694, "along c": 2.745}}, "ground_state": {"method": "r²SCAN", "program": "dft", "energy_above_hull_meV_per_atom": 4, "magnetic_order": "none"}, "notes_on_the_results": {"notes": ["The electrons' response keeps r²SCAN's own gap, which is about 1.7 eV on its k-mesh, though a mesh can miss the band edges. The cell is clamped, as above its acoustic resonances, so the part that a piezoelectric strain adds is left out.", "The product n³r is largest for about the same light and field as r.", "The ratio of n³r to the clamped permittivity along the field is largest for about the same light and field as r."]}, "run_times": {"this_property": ["r²SCAN DFPT Raman tensors and χ⁽²⁾ with their ground state (5 atoms, 144 k-points, 486-point k-mesh for the density and further k-points of its own for the field's response): 2.4 min on 16 vCPUs (Intel Xeon).", "r²SCAN DFPT Γ-point phonons, permittivity and Born charges with their ground state (5 atoms, 196 k-points, further k-points of its own for the field's response): 16 s on 16 vCPUs (AMD EPYC).", "Together these used 42 vCPU-minutes."]}}